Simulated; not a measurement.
{"formula": "Ca4BiTe2I", "space_group": "I4/mmm", "property": "band gap", "method": {"name": "HSE06, without phonons or spin–orbit coupling, but for the values that name the coupling", "program": "dft", "known_error": "In our tests on 56 compounds of Tl, Pb or Bi, HSE06 without spin–orbit coupling missed the measured gap by 0.5 eV on average, and was usually too wide."}, "notes": ["The change that spin–orbit coupling makes to the gap is from HSE06 made self-consistent with it.", "In our tests on 16 gaps under 4 eV, HSE06 with the coupling was 0.2 eV narrower than measured on average, and it can be 1 eV narrower in an ionic crystal."], "structure": {"cell": {"a": 6.381, "c": 12.937}, "sites": [["Ca", "4c", 0, 0.5, 0], ["Ca", "4e", 0, 0, 0.2368], ["Bi", "2a", 0, 0, 0], ["Te", "4d", 0, 0.5, 0.25], ["I", "2b", 0, 0, 0.5]], "relaxed_in": "r²SCAN+rVV10", "starting_structure": "a calculated one from the Alexandria database"}, "values": {"band_gap_eV": 1.67, "gap_type": "direct", "valence_top_at": "Γ", "conduction_bottom_at": "Γ", "least_direct_gap_eV": 1.67, "band_gap_with_spin_orbit_eV": 1.26, "least_direct_gap_with_spin_orbit_eV": 1.26}, "ground_state": {"method": "r²SCAN+rVV10", "program": "dft", "energy_above_hull_meV_per_atom": 16, "band_gap_eV": 1.3, "band_gap_with_spin_orbit_eV": 0.93, "magnetic_order": "none"}, "run_times": {"this_property": ["HSE06 single point with band energies (8 atoms, 75 k-points, bands at 2 k-points): 21 s on 16 vCPUs (Intel Xeon).", "HSE06 single point (8 atoms, 16 k-points): 9 s on 16 vCPUs (Intel Xeon).", "HSE06+SOC single point (8 atoms, 16 k-points): 42 s on 16 vCPUs (Intel Xeon).", "Together these used 19 vCPU-minutes."]}}